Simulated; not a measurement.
{"series": "Ir(cod)(Cp)* → Ir(cyclo[CCHCHCHCH])(cod)* + H* (cod is 1,5-cyclooctadiene, C8H12) (Cp is cyclopentadienyl, C5H5) on Ir(211)", "what_changes": "the layer that covers the face", "about": "These values are gathered from the members' own records, and the series may have further members that aren't given here. A pair of members is compared in the methods that have both. The methods disagree on it if two put it in opposite orders, each by more than any stated margin, and it's otherwise too close to tell if one is within that margin. Signs are counted likewise. A percentage is null where the mean size is within the margin. Agreement between methods doesn't show that they're right.", "quantities": [{"quantity": "the top above the free molecule, in eV", "methods_and_checks": ["Plane-wave PAW DFT. rev-vdW-DF2 made the structures and vibrations, from starts that learned potentials proposed, and r²SCAN+rVV10, optB88-vdW and RPBE are single points on those structures. optB88-vdW is close kin to rev-vdW-DF2, so their agreement shows little. RPBE has no dispersion, so it binds large fragments too weakly, to the slab and to each other. A star marks what is adsorbed. Energies are electronic, with no zero-point energy unless they say so. PET-MAD ran with D3 dispersion. A covered cell keeps its whole layer, and no barrier to getting through that is counted. Against 15 barriers of small molecules on Ru, Rh, Ir and NiAl, derived from measurements (three are those of functionals that match molecular beams, one of them RPBE), the mean absolute error was 0.41 eV (46% of the mean size) in rev-vdW-DF2, 0.50 (55%) in r²SCAN+rVV10, 0.35 (39%) in optB88-vdW and 0.16 (18%) in RPBE. On average rev-vdW-DF2 put the 7 from the gas 0.56 eV (77%) too low, the 5 splittings on the surface 0.29 eV (31%) too low and the 3 recombinations 0.28 eV (22%) too high. In rev-vdW-DF2, 29 differences between them of over 0.2 eV (0.87 on average) were 58% off, and 86% had the right sign. So rev-vdW-DF2 missed our pass mark (0.2 eV and 25%, with differences under 50% off and 85% right in sign). RPBE met it. Trends between faces are barely tested. No measured case had a halogen, a precursor or a large ligand, or was on Mo or a silicide. That check is of clean faces. Among spectators only two values were checked, water's binding among O on Ru and CO's barrier to burning among O on Rh (with 0.44 of a layer, against the measured 0.5), and the mean absolute error was 0.18 eV (20% of the mean size) in rev-vdW-DF2, 0.33 (37%) in r²SCAN+rVV10, 0.18 (21%) in optB88-vdW and 0.27 (30%) in RPBE. These are too few for a pass."], "members": [{"rev-vdW-DF2": -3.59, "r²SCAN+rVV10": -4.28, "optB88-vdW": -3.33, "RPBE": -0.24}, {"note": "Its own record lists doubts.", "r²SCAN+rVV10": -2.84, "optB88-vdW": -2.1, "RPBE": 1.14}, {"note": "Its own record lists doubts.", "rev-vdW-DF2": -2.17, "r²SCAN+rVV10": -2.79, "optB88-vdW": -2.01, "RPBE": 0.89}, {"note": "Its own record lists doubts.", "rev-vdW-DF2": -0.78, "r²SCAN+rVV10": -1.17, "optB88-vdW": -1.01, "RPBE": 1.86}, {"note": "Its own record lists doubts.", "rev-vdW-DF2": -0.19, "r²SCAN+rVV10": -0.56, "optB88-vdW": -0.25, "RPBE": 1.77}, {"note": "Its own record lists doubts.", "rev-vdW-DF2": -1.39, "r²SCAN+rVV10": -1.85, "optB88-vdW": -1.54, "RPBE": 0.77}]}]}